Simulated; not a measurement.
{"formula": "Li3Mg3In2", "space_group": "R3m", "property": "optical response and colour of a metal", "method": {"name": "r²SCAN", "program": "dft", "known_error": "In our tests on 21 metals, its reflectance near 633 nm missed the measured one by 4 percentage points in the median, but by 19 to 28 in copper, TiN and AuAl₂, and in an earlier test by 38 in VN."}, "notes": ["The spectrum is that of independent particles, without local fields or spin–orbit coupling. The free electrons' damping isn't calculated, but taken as 0.1 eV. The transitions between bands are smeared by 0.1 eV, and their lifetimes, which would smooth peaks and dips, are left out.", "A reflectance is a flat surface's at normal incidence, and the colour is that of its mirror reflection in daylight. They and ε are means over polarisations. The film is free-standing and has that mean ε, and the sunlight is AM1.5G. The sphere is far smaller than the wavelength, and a value for a range is a mean over photon energy.", "The lowest plasmon is taken as the first energy at which ε₁ rises through zero with an ε₂ under 2, or under 5 if that zero is sharp. The strongest peak of energy loss can lie far higher. Over 8 eV ε₁ often grazes zero, so the plasmon can be many eV wide, and another zero could have counted. Its energy hasn't been tested against measurement."], "caution": "The crystal's structure or ground state is in some doubt; see the notes after the results.", "structure": {"cell": {"a": 4.835, "c": 23.731}, "sites": [["Li", "3a", 0, 0, 0], ["Li", "3a", 0, 0, 0.1205], ["Li", "3a", 0, 0, 0.4925], ["Mg", "3a", 0, 0, 0.3705], ["Mg", "3a", 0, 0, 0.6216], ["Mg", "3a", 0, 0, 0.8704], ["In", "3a", 0, 0, 0.2439], ["In", "3a", 0, 0, 0.7469]], "relaxed_in": "r²SCAN", "starting_structure": "a guess, made by putting other elements into another crystal's structure, and relaxing or resizing it with learned potentials"}, "values": {"unscreened_plasma_energy_of_free_electrons_eV": 4.96, "least_unscreened_plasma_energy_over_polarisations_eV": 4.91, "polarisation_of_plasmon_and_onset": "none, as they are those of the mean ε", "lowest_plasmon_eV": 11.14, "interband_onset_eV": null, "reflectance_percent": {"450 nm": 76, "550 nm": 71, "633 nm": 60, "650 nm": 58}, "permittivity_at_633_nm": {"ε1": 25, "ε2": 39}, "interband_ε2": {"0.5 eV": 43, "0.75 eV": 11, "1 eV": 4.8, "1.25 eV": 3.9, "1.5 eV": 5.5, "2 eV": 42, "3 eV": 13, "5 eV": 2.0}, "colour_CIELAB": {"L*": 86, "a*": -5, "b*": -5, "C*": 7}, "sunlight_absorbed_by_an_opaque_piece_percent": 38, "daylight_through_a_10_nm_film_percent": 7, "width_of_hyperbolic_range_eV": 0.0, "absorption_of_a_small_sphere_in_water_um2_per_um3": {"400 to 700 nm": 6.6, "700 to 1350 nm": 6.8}, "mean_interband_ε2_from_800_to_2500_nm": 10}, "ground_state": {"method": "r²SCAN", "program": "dft", "energy_above_hull_meV_per_atom": 0, "magnetic_order": "none"}, "notes_on_the_results": {"notes": ["The free electrons' plasma energy is 4.96 eV (5.0 across c and 4.9 along c). The mean ε₁ first rises through zero at 1.20 eV, but with an ε₂ of 5.3 that is too damped to count as a plasmon. The lowest zero that is sharp, or has little loss, is the plasmon at 11.14 eV. By axis, the lowest plasmons are: none under 8 eV (a zero at 1.20 eV is too damped) across c and 1.20 eV along c.", "Up to 8 eV, the mean ε₂ of the transitions between bands has a local peak of 58 at 2.2 eV. It is already over 1 at 0.3 eV, the lowest energy that is looked at, so no onset is given. A clear window, in which it stays under 1 just above the plasmon, is looked for only where the plasmon lies under 5 eV.", "Between 0.5 and 5 eV, a small sphere of it in water absorbs with its most prominent peak at 1.15 eV, where its cross-section for each volume is 22 μm² per μm³ and ε is −3.0 + 4.7i. By 5 eV that cross-section has risen further, to 155. The sphere's plasmon needs ε₁ near −3.5 and a small ε₂.", "The remaining notes are on the crystal's structure and ground state.", "Learned potentials relaxed some other structures of this formula and put them higher, and DFT didn't calculate them, so one may still be lower."]}, "run_times": {"this_property": ["r²SCAN single point with independent-particle optics (8 atoms, 392 k-points, 80 bands, k·p interpolation between the k-points): 2.4 min on 4 vCPUs (Intel Xeon)."]}}